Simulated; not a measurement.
{"formula": "SrGa2Se4", "space_group": "Cccm", "property": "surface energy and band edges", "of": {"face": "(0 1 1)", "termination": "2 Se, with Ga at 1.22 Å beneath it as cut"}, "method": {"name": "r²SCAN+rVV10 on a slab, with HSE06 for the band edges that are marked so", "program": "dft", "known_error": "In our tests on ten faces, ionisation energies were on average 0.4 eV off in HSE06 and 0.8 in r²SCAN, and up to 1.1 and 1.7 too low (MgO), and seven faces' affinities 0.3 and 0.4 eV off on average, and up to 0.9 and 1.2; the surface energy is untested."}, "notes": ["The cut breaks 8.3 Sr–Se (3.22 to 3.26 Å) bonds per nm², for the two new faces together.", "The slab is bare and stoichiometric. A learned potential (PET-OMat) chose its cut and starting positions, from which r²SCAN+rVV10 relaxed it, with its middle held. A reconstruction may have been missed.", "The remaining notes are on the crystal's structure and ground state.", "The gap in r²SCAN+rVV10 is typically 20 to 30% too narrow, by our tests."], "caution": "The crystal's structure or ground state is in some doubt; see the notes after the results.", "structure": {"cell": {"a": 6.26, "b": 10.871, "c": 10.921}, "sites": [["Sr", "4a", 0, 0, 0.25], ["Ga", "8l", 0.0013, 0.2605, 0], ["Se", "8k", 0.25, 0.25, 0.1693], ["Se", "8l", 0.2352, 0.9189, 0]], "relaxed_in": "r²SCAN+rVV10", "starting_structure": "a calculated one from the Materials Project", "slab": {"atoms": 70, "thickness_A": 19.3, "surface_cell": {"a": 6.26, "b": 15.41, "gamma": 90.0}}}, "values": {"surface_energy_J_per_m2": 0.38, "ionisation_energy_eV": 6.24, "electron_affinity_eV": 4.06, "ionisation_energy_hse06_eV": 6.54, "electron_affinity_hse06_eV": 3.76, "gap_at_face_eV": 2.18, "tensile_surface_stress_averaged_over_directions_N_per_m": 0.7, "outer_atoms_move_out_from_slab_middle_A": {"Se": 0.09}}, "ground_state": {"method": "r²SCAN+rVV10", "program": "dft", "energy_above_hull_meV_per_atom": 5, "magnetic_order": "none"}, "notes_on_the_results": {"notes": ["The remaining notes are on the crystal's structure and ground state.", "The crystal lies 5 meV per atom above another structure of this formula, one from OQMD in space group Fddd."]}, "run_times": {"this_property": ["The learned potential PET-OMat, first guess at the structure, which DFT may not use (14 atoms): 17 s on 4 vCPUs (AMD EPYC).", "The learned potential PET-OMat, screening and relaxations of candidate slabs, 3 runs (at most 128 atoms): from 32 s (1 face) to 3.9 min (12 faces) on 16 vCPUs, summing to 5.6 min.", "r²SCAN+rVV10 relaxation in a fixed cell, 6 runs (cell with vacuum): from 26 s (28 atoms, 6 k-points, 6 steps) to 2.6 min (84 atoms, 4 k-points, 5 steps) on 16 vCPUs (AMD EPYC), summing to 7.3 min.", "r²SCAN+rVV10 single point, 7 runs: from 13 s (28 atoms, 20 k-points) to 78 s (84 atoms, 4 k-points, cell with vacuum) on 16 vCPUs (AMD EPYC), summing to 4.7 min.", "r²SCAN+rVV10 single point, 5 runs: from 21 s (14 atoms, 56 k-points) to 63 s (28 atoms, 8 k-points, cell with vacuum) on 4 vCPUs (AMD EPYC), summing to 3.5 min.", "r²SCAN+rVV10 single point with band energies, 3 runs (cell with vacuum): from 81 s (56 atoms, 8 k-points, bands at 14 k-points) to 3.6 min (84 atoms, 4 k-points, bands at 12 k-points) on 16 vCPUs (AMD EPYC), summing to 6.9 min.", "r²SCAN+rVV10 single point with band energies, 2 runs (14 atoms, bands at 1 k-point): 12 s (24 k-points) and 13 s (32 k-points) on 4 vCPUs (AMD EPYC).", "HSE06 single point with band energies (14 atoms, 32 k-points, bands at 2 k-points): 34 s on 16 vCPUs (AMD EPYC).", "HSE06 single point, 3 runs (cell with vacuum): from 11 min (28 atoms, 4 k-points) to 51 min (42 atoms, 2 k-points) on 16 vCPUs (AMD EPYC), summing to 1.8 h.", "Together these used 35 vCPU-hours.", "These runs were for 3 cuts of its faces together."]}}